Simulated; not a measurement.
{"material": "amorphous SiO₂/largely crystalline HfO₂ with an oxide layer of 50% Ce and 50% Te", "family": "dipole layers between amorphous silica and largely crystalline hafnia", "design": {"dopant": "Ce", "codopant": "Te", "share": 50}, "added_cations_1e14_per_cm2": {"Ce": 3.63, "Te": 3.63}, "method": "Learned potentials made this structure. NEP89 quenched the two films, and PET-MAD relaxed them, and then, with every mass set to 25 u, melted the middle of the stack at 5000 K, held it at 3200 K for 4.5 ps, cooled it to 1400 K in 9 ps and then to 100 K, and relaxed it. r²SCAN at 500 eV (PAW, Γ point, dipole correction) then relaxed it for up to 12 steps, towards 0.12 eV/Å. Atoms tagged 0 stayed where the potentials put them, and those tagged 2 moved as one body. The undoped stacks' and crystalline oxides' values were calculated beforehand in the DFT code, with the same PAW files. A threshold shift is the vacuum step of a blank, which is the same stack with a layer of HfO₂, less this stack's.", "check_against_measurements": "This method missed its check: for six elements, differences between mean shifts were 0.32 V off, where 0.25 was allowed and predicting no change gives 0.44. That supports a large change's direction, and not its size. The other quantities are unchecked. No measured shift was compared for Ce. No measured shift was compared for Te.", "limits": "There is no silicon channel, gate metal or fixed charge, and the layer was put at the interface by hand. The potentials have no explicit long-range electrostatics. PET-MAD's energies favour large dipoles more than r²SCAN's do, so it probably exaggerates differences between layers. The slab's free faces can set its gap. The melt's height is fixed by an assumed volume for each oxide, which the added thickness mostly repeats.", "note": "This is one small glass. Its step scatters from glass to glass by 0.6 to 1.2 V, depending on the layer, so only the mean of many is a prediction. A state's shares are as the DFT code divides it among the atoms, and another division would give other shares.", "zero_of_the_shifts": "The blank only adds HfO₂ to HfO₂, which should shift nothing, yet its vacuum step lies 0.26 ± 0.05 V from that of the stack with no layer, for an unknown cause. So the zero of these shifts is unsure by about that much, and those from the blank were mostly more negative than the measured ones.", "threshold_shift_of_all_cells_V": {"mean": -0.607, "standard_error": 0.07, "cells": 121, "mean_from_the_stack_with_no_layer": -0.352}, "r2SCAN": {"vacuum_step_hafnia_less_silica_eV": -1.641, "slab_gap_eV": 1.261, "highest_filled_state_shares": {"O": 0.64, "Si": 0.0, "Hf": 0.03, "Ce": 0.11, "Te": 0.22}, "lowest_empty_state_shares": {"O": 0.04, "Si": 0.0, "Hf": 0.0, "Ce": 0.96, "Te": 0.0}, "threshold_shift_V": -0.213, "largest_force_left_eV_per_angstrom": 0.083, "dopants": {"Ce": {"effective_coordination_number": 5.17, "oxygen_bond_angstrom": 2.236, "share_of_its_oxygens_on_Si": 0.25, "share_of_its_oxygens_on_Hf": 0.58}, "Te": {"effective_coordination_number": 3.26, "oxygen_bond_angstrom": 1.92, "share_of_its_oxygens_on_Si": 0.15, "share_of_its_oxygens_on_Hf": 0.54}}, "Si_O_Si_bridges": 43, "oxygens_on_one_Si": 10, "O_O_bonds": 0}, "structure_from_the_learned_potentials": {"cell_angstrom": [10.5, 10.5, 30.0], "elements": "O O O O O O O O O O Si O O Si O Si O Si Si Si O O Si O Si Si O O O O O O O O O Si Si Si Si O O O O Si Si Si Si O O O O O O Si O Si Si Si O Si Si O O O Si O O O O O O O Hf O O Hf O O O Hf Hf O Hf O Hf Hf Hf Hf O Hf O O Hf O O O Hf Hf Hf O O O O O O O O O O O O Hf Hf O Hf Hf O O O Hf O O Hf O O O O O Hf O O O O O O Hf O O Hf O O O O Hf O O Ce O O O Te O O Te O Ce O O O O O Ce O Te O Te Ce O", "tags": "000000101001100110010111001110000001011111110011010100101011101010111111111211222211112211212122112222211112221211221211111121212122122122112222111111111111111111111111", "positions_angstrom": [[5.554, 1.892, 6.339], [6.562, 4.452, 5.831], [10.26, 9.547, 7.777], [0.335, 1.472, 8.896], [4.855, 10.169, 7.704], [3.696, 0.195, 5.363], [9.987, 3.866, 11.526], [0.95, 10.071, 5.45], [3.409, 7.908, 14.221], [6.982, 8.707, 7.805], [5.445, 3.518, 6.634], [3.945, 5.576, 15.001], [4.68, 0.881, 11.354], [2.313, 3.588, 6.267], [0.058, 5.784, 8.042], [3.519, 7.466, 9.829], [1.753, 5.064, 12.295], [0.138, 5.9, 6.428], [1.889, 1.726, 8.499], [4.872, 4.435, 14.255], [4.656, 7.613, 8.609], [2.036, 7.284, 9.16], [4.469, 7.112, 15.205], [8.042, 3.748, 9.676], [2.177, 0.62, 5.823], [10.296, 10.442, 9.105], [7.485, 4.242, 12.192], [2.187, 1.161, 11.988], [8.145, 1.868, 11.505], [8.821, 9.131, 5.746], [3.919, 3.954, 6.176], [5.776, 3.847, 8.224], [0.394, 7.495, 6.078], [2.238, 0.575, 7.432], [6.264, 9.827, 5.564], [4.928, 9.759, 11.299], [7.304, 8.705, 6.191], [3.399, 1.826, 11.132], [0.959, 6.053, 9.363], [9.94, 5.9, 13.295], [8.921, 10.408, 9.969], [6.292, 5.571, 10.277], [3.66, 8.815, 10.767], [2.808, 4.825, 11.079], [7.601, 5.665, 6.274], [6.919, 4.729, 9.028], [8.752, 0.382, 11.542], [5.287, 9.415, 12.833], [7.612, 5.646, 7.896], [3.727, 6.152, 10.787], [9.173, 5.46, 5.827], [10.231, 0.526, 12.202], [2.057, 3.175, 7.815], [10.387, 9.056, 6.234], [0.946, 9.892, 10.19], [5.102, 0.3, 6.22], [6.49, 5.525, 11.901], [5.566, 8.991, 8.57], [1.867, 4.75, 9.749], [1.137, 10.44, 11.707], [8.47, 3.407, 11.208], [7.103, 7.134, 5.737], [5.18, 5.064, 12.784], [1.957, 2.213, 5.401], [0.15, 5.302, 11.999], [1.336, 4.87, 5.917], [5.967, 9.484, 10.072], [7.267, 6.704, 12.633], [3.59, 3.421, 11.328], [0.029, 6.296, 10.677], [2.998, 1.599, 9.606], [7.956, 9.939, 12.571], [4.769, 9.332, 17.701], [6.556, 6.054, 18.006], [1.191, 7.504, 21.037], [1.247, 7.207, 23.104], [1.458, 9.317, 15.544], [8.032, 1.688, 20.919], [8.246, 5.841, 24.58], [9.997, 4.542, 24.209], [4.749, 1.958, 23.107], [4.749, 5.838, 24.576], [9.809, 4.831, 20.599], [6.791, 0.876, 18.732], [2.881, 8.174, 20.114], [8.011, 9.772, 17.942], [6.495, 9.791, 24.206], [6.499, 4.545, 24.207], [4.248, 9.968, 20.016], [6.359, 0.1, 20.516], [6.495, 8.318, 22.814], [0.847, 1.603, 16.568], [1.246, 1.956, 23.109], [0.91, 4.519, 17.371], [1.245, 8.647, 24.629], [8.245, 0.589, 24.584], [7.972, 2.663, 18.906], [9.918, 8.236, 20.183], [9.995, 9.792, 24.207], [2.998, 3.068, 22.823], [9.997, 3.068, 22.821], [8.244, 8.648, 24.626], [4.75, 3.398, 24.634], [4.476, 0.411, 16.498], [6.353, 8.856, 19.146], [6.018, 7.333, 14.795], [9.399, 0.765, 18.557], [4.743, 0.589, 24.579], [9.997, 8.318, 22.817], [2.997, 8.319, 22.817], [7.83, 4.452, 19.942], [8.246, 7.206, 23.102], [5.28, 2.173, 15.95], [0.729, 9.813, 20.026], [4.746, 7.206, 23.103], [2.998, 4.542, 24.209], [1.263, 1.704, 21.096], [1.247, 5.837, 24.578], [9.9, 3.001, 19.679], [1.97, 2.842, 17.695], [8.501, 6.931, 21.005], [5.019, 4.78, 19.732], [3.028, 4.959, 20.582], [2.946, 3.19, 19.559], [8.248, 3.399, 24.634], [2.725, 8.877, 18.274], [9.994, 5.789, 22.622], [2.318, 0.995, 18.54], [8.247, 1.956, 23.109], [4.953, 1.707, 21.002], [1.246, 3.396, 24.637], [2.989, 0.54, 22.623], [4.561, 7.224, 20.979], [2.997, 5.791, 22.623], [9.992, 0.54, 22.624], [3.09, 1.256, 20.365], [4.746, 8.646, 24.63], [6.494, 0.54, 22.623], [9.974, 0.947, 20.475], [1.598, 9.245, 12.735], [1.244, 0.588, 24.581], [6.498, 5.79, 22.619], [6.499, 3.069, 22.82], [2.995, 9.794, 24.207], [9.276, 6.1, 16.354], [9.624, 8.516, 18.205], [6.907, 9.32, 14.311], [8.956, 10.286, 16.184], [8.562, 2.694, 16.995], [8.482, 9.69, 20.457], [8.918, 1.765, 15.397], [10.149, 6.203, 19.139], [4.305, 7.662, 16.709], [0.343, 6.3, 17.321], [3.651, 3.128, 16.816], [8.182, 5.477, 14.459], [6.144, 4.312, 15.305], [6.996, 1.312, 15.114], [2.754, 6.345, 19.266], [1.186, 4.566, 20.999], [6.093, 3.191, 17.758], [6.547, 6.41, 20.112], [8.793, 3.574, 14.524], [5.1, 4.826, 17.753], [6.561, 9.29, 16.593], [2.72, 9.656, 14.231], [0.83, 10.195, 17.491], [4.391, 2.887, 14.271]]}, "structure_after_r2SCAN": {"cell_angstrom": [10.5, 10.5, 30.0], "elements": "O O O O O O O O O O Si O O Si O Si O Si Si Si O O Si O Si Si O O O O O O O O O Si Si Si Si O O O O Si Si Si Si O O O O O O Si O Si Si Si O Si Si O O O Si O O O O O O O Hf O O Hf O O O Hf Hf O Hf O Hf Hf Hf Hf O Hf O O Hf O O O Hf Hf Hf O O O O O O O O O O O O Hf Hf O Hf Hf O O O Hf O O Hf O O O O O Hf O O O O O O Hf O O Hf O O O O Hf O O Ce O O O Te O O Te O Ce O O O O O Ce O Te O Te Ce O", "tags": "000000101001100110010111001110000001011111110011010100101011101010111111111211222211112211212122112222211112221211221211111121212122122122112222111111111111111111111111", "positions_angstrom": [[5.554, 1.892, 6.339], [6.562, 4.452, 5.831], [10.26, 9.547, 7.777], [0.335, 1.472, 8.896], [4.855, 10.169, 7.704], [3.696, 0.195, 5.363], [10.064, 3.772, 11.459], [0.95, 10.071, 5.45], [3.233, 7.542, 13.954], [6.982, 8.707, 7.805], [5.445, 3.518, 6.634], [3.779, 5.159, 14.736], [4.606, 0.813, 11.411], [2.313, 3.588, 6.267], [0.058, 5.784, 8.042], [3.504, 7.429, 9.803], [1.748, 5.061, 12.294], [0.138, 5.9, 6.428], [1.889, 1.726, 8.499], [4.848, 4.104, 14.06], [4.656, 7.613, 8.609], [2.022, 7.246, 9.148], [4.244, 6.713, 14.955], [8.046, 3.735, 9.649], [2.177, 0.62, 5.823], [10.296, 10.442, 9.105], [7.664, 4.362, 12.135], [2.107, 1.089, 12.007], [8.106, 1.875, 11.5], [8.821, 9.131, 5.746], [3.919, 3.954, 6.176], [5.776, 3.847, 8.224], [0.394, 7.495, 6.078], [2.238, 0.575, 7.432], [6.264, 9.827, 5.564], [4.856, 9.708, 11.272], [7.304, 8.705, 6.191], [3.335, 1.776, 11.179], [0.94, 6.029, 9.369], [9.876, 5.728, 13.296], [8.886, 10.44, 9.908], [6.319, 5.592, 10.264], [3.593, 8.79, 10.722], [2.788, 4.799, 11.071], [7.601, 5.665, 6.274], [6.919, 4.729, 9.028], [8.667, 0.361, 11.48], [5.17, 9.223, 12.784], [7.612, 5.646, 7.896], [3.731, 6.112, 10.766], [9.173, 5.46, 5.827], [10.134, 0.444, 12.186], [2.057, 3.175, 7.815], [10.387, 9.056, 6.234], [0.913, 9.859, 10.173], [5.102, 0.3, 6.22], [6.56, 5.556, 11.87], [5.566, 8.991, 8.57], [1.845, 4.723, 9.749], [1.054, 10.384, 11.695], [8.526, 3.383, 11.156], [7.103, 7.134, 5.737], [5.33, 4.883, 12.716], [1.957, 2.213, 5.401], [0.147, 5.232, 11.987], [1.336, 4.87, 5.917], [5.935, 9.478, 10.078], [7.215, 6.842, 12.559], [3.526, 3.377, 11.366], [0.003, 6.252, 10.687], [2.965, 1.577, 9.639], [7.816, 9.875, 12.412], [4.608, 8.886, 17.457], [6.465, 5.596, 17.697], [0.962, 7.041, 20.826], [1.001, 6.706, 22.87], [1.308, 8.839, 15.36], [7.787, 1.206, 20.686], [8.001, 5.34, 24.346], [9.751, 4.041, 23.974], [4.503, 1.457, 22.873], [4.503, 5.337, 24.342], [9.604, 4.332, 20.395], [6.569, 0.392, 18.494], [2.63, 7.759, 19.881], [7.814, 9.3, 17.725], [6.249, 9.29, 23.972], [6.254, 4.044, 23.973], [4.03, 9.493, 19.811], [6.129, -0.367, 20.291], [6.249, 7.817, 22.58], [0.681, 1.146, 16.314], [1.0, 1.455, 22.874], [0.843, 4.072, 17.229], [1.0, 8.146, 24.395], [7.999, 0.088, 24.349], [7.763, 2.186, 18.666], [9.688, 7.768, 19.988], [9.749, 9.291, 23.973], [2.752, 2.566, 22.588], [9.751, 2.567, 22.586], [7.998, 8.146, 24.392], [4.504, 2.897, 24.399], [4.308, -0.049, 16.243], [6.14, 8.361, 18.929], [5.802, 6.91, 14.607], [9.188, 0.305, 18.346], [4.497, 0.088, 24.344], [9.751, 7.817, 22.583], [2.751, 7.818, 22.582], [7.606, 3.985, 19.691], [8.0, 6.705, 22.867], [5.154, 1.698, 15.686], [0.531, 9.336, 19.811], [4.5, 6.705, 22.868], [2.752, 4.041, 23.975], [1.038, 1.238, 20.86], [1.002, 5.336, 24.343], [9.664, 2.517, 19.497], [1.871, 2.361, 17.408], [8.249, 6.465, 20.771], [4.783, 4.399, 19.347], [2.831, 4.566, 20.297], [2.755, 2.753, 19.308], [8.002, 2.898, 24.399], [2.505, 8.448, 18.046], [9.748, 5.288, 22.387], [2.152, 0.534, 18.297], [8.001, 1.454, 22.874], [4.733, 1.24, 20.769], [1.0, 2.895, 24.402], [2.743, 0.039, 22.388], [4.262, 6.669, 20.726], [2.751, 5.29, 22.388], [9.746, 0.039, 22.389], [2.867, 0.83, 20.123], [4.5, 8.145, 24.396], [6.248, 0.039, 22.388], [9.748, 0.474, 20.254], [1.468, 9.106, 12.631], [0.998, 0.086, 24.347], [6.252, 5.289, 22.385], [6.254, 2.568, 22.585], [2.749, 9.292, 23.973], [9.306, 5.662, 16.258], [9.427, 8.058, 18.012], [6.882, 8.715, 13.974], [8.842, 9.834, 15.994], [8.459, 2.246, 16.79], [8.255, 9.221, 20.23], [8.807, 1.286, 15.212], [9.961, 5.737, 18.961], [4.064, 7.25, 16.462], [0.363, 5.858, 17.258], [3.506, 2.654, 16.467], [8.199, 5.059, 14.49], [6.009, 3.988, 15.244], [6.907, 0.917, 14.968], [2.43, 5.927, 18.979], [0.992, 4.131, 20.723], [5.919, 2.715, 17.5], [6.323, 5.912, 19.848], [8.703, 3.165, 14.36], [5.024, 4.405, 17.358], [6.399, 8.826, 16.364], [2.6, 9.302, 14.134], [0.624, 9.726, 17.275], [4.449, 2.539, 13.961]]}, "run_times": ["melt and quench of 2 cells with the learned potential PET-MAD, 64 runs (168 atoms): 3,313 to 7,117 s each on 4 vCPUs (AMD EPYC).", "r²SCAN relaxation, 127 runs (168 atoms): 425 to 18,325 s each on 16 vCPUs (AMD EPYC, Intel Xeon).", "HSE06 single point, 4 runs (168 atoms): 764 to 3,109 s each on 16 vCPUs (AMD EPYC, Intel Xeon)."]}